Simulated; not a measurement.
{"formula": "C8H17BrN2", "space_group": "P2_1", "property": "effective masses", "method": {"name": "r²SCAN+rVV10 without spin–orbit coupling or phonons, as the bare bands' conductivity masses, averaged over each edge's carriers at 300 K", "program": "The DFT code and BoltzTraP2 26.3.1"}, "notes": ["A carrier's mass is the harmonic mean over directions.", "The distance to the next band is the least at one k-point, among the states within 0.1 eV of the edge.", "Coordinates of k are in the reciprocal axes of the conventional cell.", "The remaining notes are on the crystal's structure and ground state.", "In a crystal of molecules, the gap in r²SCAN+rVV10 was typically 35 to 45% narrower than by G₀W₀ in our tests."], "caution": "Some of these results are doubtful; see the notes after them.", "values": {"electron_mass_mₑ": 1.9, "electron_masses_by_direction_mₑ": {"along b": 1.1, "at 4° from a": 1.9, "at 4° from the normal to the ab plane": 12}, "electron_density_of_states_mass_mₑ": 4.2, "effective_density_of_conduction_states_at_300_K_per_cm3": 2.2e+20, "conduction_bottom_at": "Γ", "distance_to_the_next_conduction_band_eV": 0.24, "hole_mass_mₑ": 6.9, "hole_masses_by_direction_mₑ": {"along b": 4.6, "at 4° from [101]": 5.6, "at 4° from [10−1]": 28}, "hole_density_of_states_mass_mₑ": 7.1, "effective_density_of_valence_states_at_300_K_per_cm3": 4.7e+20, "valence_top_at": "zone-boundary point k = (0.5, 0, 0)", "distance_to_the_next_valence_band_eV": 0.0}, "structure": {"cell": {"a": 6.705, "b": 11.065, "c": 6.657, "beta": 109.99}, "sites": [["C", "2a", 0.0076, 0, 0.3755], ["C", "2a", 0.0057, 0.3301, 0.8651], ["C", "2a", 0.0619, 0.2392, 0.718], ["C", "2a", 0.121, 0.4128, 0.5367], ["C", "2a", 0.2048, 0.8051, 0.6009], ["C", "2a", 0.2244, 0.0034, 0.1389], ["C", "2a", 0.3087, 0.8622, 0.4498], ["C", "2a", 0.3303, 0.118, 0.2476], ["H", "2a", 0.039, 0.6594, 0.3015], ["H", "2a", 0.0838, 0.7872, 0.0448], ["H", "2a", 0.122, 0.0529, 0.5002], ["H", "2a", 0.0933, 0.5596, 0.7482], ["H", "2a", 0.0886, 0.0239, -0.004], ["H", "2a", 0.1298, 0.447, 0.3858], ["H", "2a", 0.1433, 0.3781, 0.9726], ["H", "2a", 0.228, 0.2115, 0.7867], ["H", "2a", 0.2182, 0.1807, 0.2782], ["H", "2a", 0.2337, 0.8612, 0.7431], ["H", "2a", 0.2741, 0.7166, 0.6533], ["H", "2a", 0.2834, 0.4048, 0.649], ["H", "2a", 0.3352, 0.9464, 0.0937], ["H", "2a", 0.3754, 0.7943, 0.3715], ["H", "2a", 0.402, 0.1601, 0.1406], ["H", "2a", 0.4278, 0.929, 0.5333], ["H", "2a", 0.4561, 0.1001, 0.3999], ["N", "2a", 0.0249, 0.2922, 0.506], ["N", "2a", 0.1361, 0.9255, 0.2742], ["Br", "2a", 0.3845, 0.5833, 0.142]], "relaxed_in": "r²SCAN+rVV10", "starting_structure": "a measured one from the Crystallography Open Database"}, "ground_state": {"method": "r²SCAN+rVV10", "program": "dft", "energy_above_hull_meV_per_atom": 142, "magnetic_order": "none"}, "notes_on_the_results": {"notes": ["With spin–orbit coupling the conduction bottom is at a point near k = (0.08, 0, −0.42), so the electrons' masses may differ from these."], "on_the_method": {"known_error": "We have no test on crystals of molecules or on bands as narrow as its holes', whose masses depend strongly on the functional, and whose real carriers often hop as small polarons."}}, "run_times": {"this_property": ["r²SCAN+rVV10 single point with band energies, 7 runs (56 atoms, 18 k-points): from 7 s (bands at 2 k-points) to 62 s (bands at 320 k-points) on 16 vCPUs (AMD EPYC), summing to 4.2 min.", "BoltzTraP2, band interpolation and Boltzmann transport (56 atoms, 11 bands, 625 irreducible k-points): 22 s on 4 vCPUs (AMD EPYC).", "Together these used 69 vCPU-minutes."]}}